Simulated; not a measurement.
{"material": "amorphous Al₄₄Y₂₃Hf₁₉Ti₁₄ oxide", "family": "amorphous high-κ oxides", "design": {"base": "Al", "second": "Hf", "second_percent": 19, "third": "Y", "third_percent": 23, "fourth": "Ti", "fourth_percent": 14, "nitrogen": 0}, "nominal_atomic_percent": {"Al": 16.51, "Hf": 7.13, "O": 62.48, "Ti": 5.25, "Y": 8.63}, "method": "One cell of this glass, which learned potentials quenched from the melt and DFT then relaxed. One cell's values scatter about the glass's. Springs kept the hot anions from pairing. So fast a quench leaves more disorder than a real glass has, and the composition may really crystallise or unmix. VASP then calculated the cells in r²SCAN+rVV10 at one k-point, without spin. A learned potential proposes how the ions follow a strain or a field, and directions in which it slides are pinned. That can leave one cell's modulus a fifth too high. The moduli are Voigt's averages, an upper bound. Neighbours are counted within 1.32 times the cation's usual distance to its three nearest anions, and their means are over the cations. The mean bond length averages each kind of bond's median. The formation energy is from the elements' crystals and molecules, with no correction. The electrons' responses are plain r²SCAN's. The spectrum is of independent electrons on a finer mesh, with the empty bands raised by HSE06's shift. Tauc's line is fitted where α is 30,000 to 200,000 per cm, and no gap is given where it ends well below the cells' lowest transitions. The index is at 633 nm, from ε∞ in a finite field, with that spectrum's dispersion.", "check_against_measurements": {"summary": "Against measurements on dense films and bulk glasses of oxides and oxynitrides, this method's mean error, and its root-mean-square error in a change, were: density 1% low and 5% (45 cases); Young's modulus 18% low and 21% (29 cases); index 1% high and 3% (34 cases); dielectric constant κ 3% low and 37% (76 cases); Tauc gap 13% low and 23% (31 cases, and 1 with no value). Over amorphous materials of all sorts, they were 1% high and 2% for 50 bond lengths, and 1% high and 13% for 53 coordination numbers. No formation energy or thermal conductivity was compared.", "properties": {"density": {"bar": "met", "least_change_taken_as_resolved": "12%"}, "Young's modulus": {"bar": "missed, with an error in a change of 21% (23% among films), against a bar of 11% and 64% for predicting no change", "least_change_taken_as_resolved": "26%"}, "refractive index": {"bar": "missed, with an error in a change of 4.1% among films, against a bar of 3.5% and 19% for predicting no change", "least_change_taken_as_resolved": "7%"}, "dielectric constant κ": {"bar": "missed, with an error in a change of 37% (45% among films), against a bar of 15% and 90% for predicting no change", "least_change_taken_as_resolved": "57%"}, "Tauc gap": {"bar": "missed, with an error in a change of 23%, against a bar of 9% and 39% for predicting no change", "least_change_taken_as_resolved": "26%"}, "mean bond length": {"bar": "missed, with an error in a change of 2.7% among films, against a bar of 2% and 22% for predicting no change", "least_change_taken_as_resolved": "4%"}, "mean coordination number": {"bar": "missed, with an error in a change of 13% (15% among films), against a bar of 10% and 69% for predicting no change", "least_change_taken_as_resolved": "17%"}}}, "atoms_in_the_cell": {"Al": 17, "Hf": 8, "O": 65, "Ti": 5, "Y": 9}, "density_g_per_cm3": 5.32, "youngs_modulus_gpa": 128.666, "mean_coordination": 5.59, "mean_bond_length_angstrom": 2.041, "formation_energy_ev_per_atom": -3.508, "static_dielectric_constant": 16.426, "refractive_index": 1.94, "tauc_gap_ev": 4.215, "bulk_modulus_gpa": 107.14, "shear_modulus_gpa": 49.493, "electronic_dielectric_constant": 3.659, "hse06_gap_between_levels_at_gamma_ev": 4.634, "failures": [], "structure_from_the_learned_potential": {"cubic_cell_side_angstrom": 10.753, "positions_angstrom": {"Al": [[7.593, 7.389, 9.084], [1.603, 2.537, 0.971], [3.67, 3.461, 6.909], [3.244, 6.464, 3.288], [4.581, 8.89, 1.959], [7.509, 4.187, 3.426], [8.397, 6.888, 1.084], [4.99, 4.547, 4.916], [6.892, 2.45, 0.689], [9.466, 9.339, 3.093], [1.193, 6.026, 0.647], [6.07, 1.843, 6.631], [3.492, 4.424, 9.92], [1.099, 1.849, 6.384], [1.713, 0.086, 8.821], [4.589, 9.268, 9.603], [1.169, 6.777, 8.782]], "Hf": [[9.399, 6.601, 6.787], [4.35, 3.224, 2.033], [7.397, 10.024, 0.36], [4.579, 1.568, 9.721], [1.786, 5.638, 6.0], [5.472, 6.449, 0.155], [9.904, 1.085, 0.522], [9.865, 9.64, 8.476]], "O": [[10.332, 2.332, 5.595], [1.835, 5.138, 9.8], [9.126, 4.925, 5.645], [7.743, 6.079, 7.839], [0.377, 2.543, 10.368], [10.001, 2.517, 2.094], [1.116, 0.838, 1.422], [8.049, 8.727, 7.902], [8.697, 0.144, 9.788], [2.067, 3.4, 6.215], [3.968, 4.792, 3.517], [2.48, 2.611, 2.625], [0.406, 10.415, 9.972], [3.161, 2.813, 0.142], [5.874, 7.818, 9.248], [6.243, 2.784, 9.786], [7.446, 5.937, 10.344], [3.645, 10.019, 5.259], [5.976, 8.556, 5.923], [0.375, 8.913, 3.498], [0.965, 4.941, 4.296], [1.371, 7.546, 10.403], [8.75, 7.761, 2.698], [6.719, 6.68, 1.756], [8.923, 4.878, 2.653], [0.454, 5.374, 7.612], [8.255, 10.04, 4.149], [9.654, 3.229, 7.894], [1.887, 6.727, 2.163], [8.473, 7.798, 5.428], [8.521, 3.04, 0.164], [9.372, 10.415, 6.669], [4.85, 1.786, 3.507], [0.294, 7.127, 5.647], [6.193, 9.63, 2.16], [9.658, 10.032, 1.503], [5.817, 10.485, 10.004], [5.213, 1.679, 0.945], [4.619, 7.517, 3.027], [4.625, 5.609, 9.189], [3.786, 3.206, 8.592], [2.706, 7.087, 4.851], [10.31, 7.621, 8.392], [1.397, 1.633, 8.064], [10.145, 6.28, 1.085], [6.535, 0.335, 5.783], [0.934, 4.291, 1.396], [3.233, 10.638, 9.729], [6.504, 5.285, 4.437], [6.509, 3.5, 2.129], [1.067, 9.755, 7.571], [9.919, 4.8, 9.896], [7.772, 1.003, 1.385], [7.316, 2.895, 7.149], [3.11, 9.749, 2.182], [8.255, 8.251, 10.603], [4.937, 0.96, 7.652], [4.254, 4.959, 0.809], [4.172, 9.102, 7.866], [7.826, 2.746, 4.438], [2.44, 7.0, 7.564], [4.369, 8.231, 0.332], [3.989, 5.165, 6.292], [1.507, 0.862, 4.987], [4.98, 2.983, 5.822]], "Ti": [[4.924, 10.02, 6.469], [9.794, 4.161, 1.079], [0.254, 3.812, 8.911], [8.822, 3.219, 6.051], [7.952, 9.507, 6.054]], "Y": [[6.746, 7.522, 3.786], [0.588, 2.943, 3.73], [4.659, 6.961, 7.488], [6.841, 0.919, 3.453], [10.63, 6.585, 3.406], [7.841, 4.1, 9.011], [1.238, 9.319, 1.116], [3.046, 0.636, 3.523], [1.561, 8.999, 5.547]]}}, "structure_relaxed_by_dft": {"cubic_cell_side_angstrom": 10.737, "positions_angstrom": {"Al": [[7.584, 7.385, 9.052], [1.598, 2.534, 0.972], [3.656, 3.439, 6.897], [3.237, 6.449, 3.28], [4.568, 8.876, 1.95], [7.501, 4.186, 3.433], [8.392, 6.896, 1.049], [4.989, 4.535, 4.919], [6.874, 2.459, 0.7], [9.445, 9.333, 3.082], [1.191, 6.019, 0.643], [6.067, 1.832, 6.628], [3.495, 4.426, 9.907], [1.093, 1.82, 6.382], [1.709, 0.068, 8.82], [4.589, 9.263, 9.584], [1.161, 6.768, 8.767]], "Hf": [[9.386, 6.582, 6.763], [4.333, 3.23, 2.037], [7.39, 10.019, 0.361], [4.571, 1.569, 9.717], [1.796, 5.633, 5.997], [5.466, 6.453, 0.152], [9.895, 1.084, 0.521], [9.836, 9.623, 8.473]], "O": [[10.321, 2.309, 5.589], [1.837, 5.146, 9.784], [9.137, 4.894, 5.642], [7.713, 6.078, 7.803], [0.39, 2.528, 10.341], [10.012, 2.508, 2.082], [1.125, 0.831, 1.417], [8.022, 8.727, 7.879], [8.681, 0.163, 9.764], [2.056, 3.374, 6.189], [3.962, 4.782, 3.523], [2.459, 2.623, 2.629], [0.4, 10.387, 9.968], [3.163, 2.823, 0.156], [5.869, 7.822, 9.238], [6.222, 2.809, 9.79], [7.457, 5.946, 10.314], [3.656, 10.0, 5.233], [5.961, 8.528, 5.915], [0.371, 8.908, 3.488], [0.99, 4.957, 4.28], [1.345, 7.54, 10.385], [8.741, 7.757, 2.671], [6.728, 6.66, 1.74], [8.948, 4.85, 2.7], [0.459, 5.357, 7.603], [8.225, 10.019, 4.131], [9.653, 3.216, 7.883], [1.881, 6.716, 2.158], [8.464, 7.776, 5.404], [8.503, 3.057, 0.182], [9.362, 10.397, 6.654], [4.824, 1.794, 3.519], [0.297, 7.118, 5.639], [6.182, 9.609, 2.146], [9.618, 10.021, 1.489], [5.815, 10.483, 9.983], [5.208, 1.667, 0.963], [4.617, 7.488, 2.996], [4.64, 5.595, 9.168], [3.762, 3.198, 8.583], [2.721, 7.082, 4.846], [10.268, 7.589, 8.384], [1.403, 1.613, 8.058], [10.121, 6.261, 1.081], [6.529, 0.333, 5.779], [0.931, 4.288, 1.371], [3.231, 10.619, 9.728], [6.497, 5.283, 4.436], [6.495, 3.509, 2.135], [1.052, 9.717, 7.58], [9.917, 4.792, 9.883], [7.761, 1.014, 1.377], [7.317, 2.874, 7.157], [3.101, 9.726, 2.193], [8.264, 8.258, 10.557], [4.933, 0.956, 7.649], [4.238, 4.97, 0.809], [4.153, 9.093, 7.852], [7.809, 2.736, 4.436], [2.431, 6.999, 7.547], [4.353, 8.226, 0.324], [3.972, 5.146, 6.287], [1.496, 0.805, 5.01], [4.986, 2.979, 5.828]], "Ti": [[4.92, 9.999, 6.457], [9.773, 4.166, 1.091], [0.265, 3.799, 8.898], [8.808, 3.193, 6.046], [7.942, 9.49, 6.035]], "Y": [[6.74, 7.526, 3.766], [0.571, 2.972, 3.74], [4.66, 6.958, 7.461], [6.809, 0.912, 3.439], [10.607, 6.587, 3.41], [7.833, 4.1, 8.999], [1.238, 9.299, 1.124], [3.014, 0.64, 3.512], [1.563, 8.995, 5.54]]}}, "run_times": ["melt and quench on the learned potential PET-MAD-S 1.6 (with VASP's single points, to correct its pressure), 6 runs (99 to 104 atoms): 4,657 to 6,939 s each on 4 vCPUs (AMD EPYC).", "r²SCAN+rVV10 relaxation in VASP, 6 runs (99 to 104 atoms): 278 to 752 s each on 16 vCPUs (AMD EPYC).", "r²SCAN response to a field in VASP, 4 runs (99 to 104 atoms): 828 to 2,188 s each on 16 vCPUs (AMD EPYC, Intel Xeon).", "r²SCAN+rVV10 force constants in VASP, 4 runs (99 to 104 atoms): 755 to 1,021 s each on 16 vCPUs (AMD EPYC, Intel Xeon).", "r²SCAN+rVV10 elastic constants in VASP, 6 runs (99 to 104 atoms): 780 to 1,840 s each on 16 vCPUs (AMD EPYC, Intel Xeon).", "HSE06 levels in VASP, 4 runs (99 to 104 atoms): 173 to 310 s each on 16 vCPUs (Intel Xeon).", "r²SCAN optical spectrum in VASP, 4 runs (99 to 104 atoms): 532 to 766 s each on 16 vCPUs (AMD EPYC)."]}